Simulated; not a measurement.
{"formula": "Ca2Ir4Ga3Sn", "space_group": "P-4m2", "property": "Mössbauer parameters", "of": {"nucleus": "119Sn"}, "method": {"name": "r²SCAN", "program": "dft", "known_error": "In our tests its isomer shifts missed 27 measured ones by 0.12 mm/s on average, and its splittings were typically a quarter off, and too large for tin(II)."}, "notes": ["The parameters are for atoms at rest. Velocities are for the γ ray of 23.87 keV. The splitting has the sign of eQVzz, for the excited level's tabulated quadrupole moment Q of −132 mb (Stone, IAEA, INDC(NDS)-0833, 2021).", "The isomer shift is against CaSnO₃ or SnO₂, from the density at the nucleus by a straight line that is fitted to the measured shifts of 27 sites. How well it ranks similar crystals hasn't been tested.", "Spin–orbit coupling is left out, which can move the gradients at and beside Ir and Sn. In our tests it moved some heavy elements' by next to nothing, and Bi's in Bi₂Se₃ by over half."], "values": {"sites": {"Sn": {"isomer_shift_mm_per_s": 1.6, "quadrupole_splitting_mm_per_s": 0.32, "Vzz_1e21_V_per_m2": -3.84, "asymmetry": 0, "Vzz_axis": "along c"}}}, "structure": {"cell": {"a": 4.306, "c": 10.258}, "sites": [["Ca", "2g", 0, 0.5, 0.2268], ["Ir", "1a", 0, 0, 0], ["Ir", "1b", 0.5, 0.5, 0], ["Ir", "2g", 0, 0.5, 0.6381], ["Ga", "1c", 0.5, 0.5, 0.5], ["Ga", "2g", 0, 0.5, 0.8795], ["Sn", "1d", 0, 0, 0.5]], "relaxed_in": "r²SCAN", "starting_structure": "a calculated one from the Alexandria database"}, "ground_state": {"method": "r²SCAN", "program": "dft", "energy_above_hull_meV_per_atom": 28, "magnetic_order": "none"}, "notes_on_the_results": {"notes": ["By Löwdin's projections, Sn's valence shell holds 1.29 s and 2.57 p electrons, of which the p orbital along the axis of Vzz holds 0.94 electrons, and the two across it 0.81 each on average. These counts move charge from anions to cations, so they compare only between sites with like neighbours, and to about 0.03 electron. In our tests an imbalance of under 0.2 electron followed the gradient poorly. In a few test crystals an s electron was worth about +3.6 mm/s of shift, and a p electron −0.4."]}, "run_times": {"this_property": ["r²SCAN single point with electric field gradients (10 atoms, 2,048 k-points): 17 s on 16 vCPUs (AMD EPYC).", "r²SCAN single point with electric field gradients (10 atoms, 968 k-points): 51 s on 4 vCPUs (AMD EPYC).", "r²SCAN single point (10 atoms, 486 k-points): 47 s on 4 vCPUs (AMD EPYC).", "Together these used 11 vCPU-minutes."]}}